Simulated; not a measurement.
{"material": "amorphous Nb₀.₆Hf₀.₄O₁.₉₇N₀.₂₂ on GaN", "family": "amorphous insulators on GaN and silicon carbide", "design": {"channel": "GaN", "host": "Nb", "guest": "Hf", "share": 0.4, "nitrogen": 0.1}, "what": "one periodic stack of amorphous Nb₀.₆Hf₀.₄O₁.₉₇N₀.₂₂ and GaN(0001), with two interfaces", "formula": "Ga120Hf13Nb20H18N128O73", "method": "Quenched from the melt with the learned potential PET-MAD, and partly relaxed in r²SCAN with the channel's inner planes held. The barriers use this stack's line-up, HSE06 edges for the channel, and dielectric-dependent PBE0 edges for the vibrating glass. The channel is two mirrored halves, whose backs are capped with hydrogen and face each other across a gap.", "check_against_measurements": {"summary": "Barriers for holes were compared with 18 photoemission values from three groups, mostly of simple oxides on GaN. A change of insulator within one group's values was 0.63 eV off, against 1.03 eV for predicting no change, but among the metal oxides alone it was hardly better than predicting no change. Barriers for electrons failed the same check (1.6 eV off, no better than no change), and oxynitrides, the interface's own dipole and the other properties are unchecked.", "properties": {"barrier for holes": {"bar": "missed, with an error in a change of 0.63 eV, where 0.5 was allowed and predicting no change gives 1.03", "least_change_taken_as_resolved": "0.65 eV"}}, "failed": {"barrier for electrons": "an error in a change of 1.63 eV, against a bar of 0.50 and 1.60 for predicting no change"}}, "known_limit": "Against 12 measured cases on GaN and SiC, ten of this method's conduction edges were within about 0.8 eV, as often high as low. MgO's was about 3 eV too low, and that of an oxide of Al and Ti 1.5 eV too high. So a change in the barrier for electrons between insulators was no better than predicting none.", "caveats": ["By our own rule, a cell is partly crystallised if its cations' strongest Bragg peak is over half a perfect crystal's. Glassy ones have 0.15 to 0.4 of it, and some lie between.", "The hybrid's gaps of these glasses can miss those of real films by about 2 eV either way. Silica's is 9.9 eV against a measured 8.9 (Afanas'ev and Stesmans, 2000), and MgO's barriers on GaN are 2.3 eV for holes and 0.1 for electrons, against a measured 1.2 and 2.8 (Supardan and colleagues, 2019)."], "quench_ps": 13.8, "partly_crystallised": false, "strongest_bragg_peak_of_the_cations": 0.262, "barriers_ev": {"electrons": 0.7, "holes": 0.458}, "r2scan_gap_at_one_k_point_ev": 1.78, "largest_force_left_ev_angstrom": 0.09, "structure_from_learned_potential": {"lattice_angstrom": [[9.567, 5.524, 0.0], [-9.567, 5.524, 0.0], [0.0, 0.0, 48.291]], "sites_fractional": [["Ga", 0.0005, 0.5041, 0.5793], ["Ga", 0.1689, 0.8386, 0.5813], ["Ga", 0.0024, 0.0094, 0.5818], ["Ga", 0.1665, 0.3369, 0.582], ["Ga", 0.3385, 0.6724, 0.5801], ["Ga", 0.3339, 0.1718, 0.5828], ["Ga", 0.4976, 0.4999, 0.5807], ["Ga", 0.6665, 0.8351, 0.5818], ["Ga", 0.497, 0.0054, 0.5823], ["Ga", 0.6639, 0.3361, 0.581], ["Ga", 0.8317, 0.6687, 0.5738], ["Ga", 0.8317, 0.1752, 0.5814], ["N", 0.1692, 0.6721, 0.5678], ["N", 0.3317, 0.0053, 0.5675], ["N", 0.1695, 0.1732, 0.5678], ["N", 0.3327, 0.5024, 0.5673], ["N", 0.5031, 0.8411, 0.5682], ["N", 0.4986, 0.3349, 0.5674], ["N", 0.6647, 0.6676, 0.5668], ["N", 0.8321, 0.005, 0.5693], ["N", 0.6627, 0.1693, 0.5677], ["N", 0.8331, 0.5021, 0.5667], ["N", 0.9994, 0.8382, 0.5686], ["N", 0.0013, 0.3371, 0.5673], ["Ga", 0.1675, 0.6678, 0.5273], ["Ga", 0.334, 0.0017, 0.5276], ["Ga", 0.1682, 0.1684, 0.5277], ["Ga", 0.3326, 0.4994, 0.5273], ["Ga", 0.5005, 0.8351, 0.5276], ["Ga", 0.4992, 0.3327, 0.5274], ["Ga", 0.6644, 0.6665, 0.5263], ["Ga", 0.8332, 0.0009, 0.5281], ["Ga", 0.6657, 0.1665, 0.5275], ["Ga", 0.833, 0.4982, 0.5261], ["Ga", 0.0021, 0.836, 0.5269], ["Ga", 0.0006, 0.333, 0.5272], ["N", 0.0, 0.5, 0.514], ["N", 0.1667, 0.8333, 0.514], ["N", 0.0, 0.0, 0.514], ["N", 0.1667, 0.3333, 0.514], ["N", 0.3333, 0.6667, 0.514], ["N", 0.3333, 0.1667, 0.514], ["N", 0.5, 0.5, 0.514], ["N", 0.6667, 0.8333, 0.514], ["N", 0.5, 0.0, 0.514], ["N", 0.6667, 0.3333, 0.514], ["N", 0.8333, 0.6667, 0.514], ["N", 0.8333, 0.1667, 0.514], ["Ga", 0.0, 0.5, 0.4734], ["Ga", 0.1667, 0.8333, 0.4734], ["Ga", 0.0, 0.0, 0.4734], ["Ga", 0.1667, 0.3333, 0.4734], ["Ga", 0.3333, 0.6667, 0.4734], ["Ga", 0.3333, 0.1667, 0.4734], ["Ga", 0.5, 0.5, 0.4734], ["Ga", 0.6667, 0.8333, 0.4734], ["Ga", 0.5, 0.0, 0.4734], ["Ga", 0.6667, 0.3333, 0.4734], ["Ga", 0.8333, 0.6667, 0.4734], ["Ga", 0.8333, 0.1667, 0.4734], ["N", 0.1667, 0.6667, 0.4602], ["N", 0.3333, 1.0, 0.4602], ["N", 0.1667, 0.1667, 0.4602], ["N", 0.3333, 0.5, 0.4602], ["N", 0.5, 0.8333, 0.4602], ["N", 0.5, 0.3333, 0.4602], ["N", 0.6667, 0.6667, 0.4602], ["N", 0.8333, 1.0, 0.4602], ["N", 0.6667, 0.1667, 0.4602], ["N", 0.8333, 0.5, 0.4602], ["N", 0.0, 0.8333, 0.4602], ["N", 1.0, 0.3333, 0.4602], ["Ga", 0.1667, 0.6667, 0.4197], ["Ga", 0.3333, 1.0, 0.4197], ["Ga", 0.1667, 0.1667, 0.4197], ["Ga", 0.3333, 0.5, 0.4197], ["Ga", 0.5, 0.8333, 0.4197], ["Ga", 0.5, 0.3333, 0.4197], ["Ga", 0.6667, 0.6667, 0.4197], ["Ga", 0.8333, 1.0, 0.4197], ["Ga", 0.6667, 0.1667, 0.4197], ["Ga", 0.8333, 0.5, 0.4197], ["Ga", 0.0, 0.8333, 0.4197], ["Ga", 1.0, 0.3333, 0.4197], ["N", 0.0, 0.5, 0.4064], ["N", 0.1667, 0.8333, 0.4064], ["N", 0.0, 0.0, 0.4064], ["N", 0.1667, 0.3333, 0.4064], ["N", 0.3333, 0.6667, 0.4064], ["N", 0.3333, 0.1667, 0.4064], ["N", 0.5, 0.5, 0.4064], ["N", 0.6667, 0.8333, 0.4064], ["N", 0.5, 0.0, 0.4064], ["N", 0.6667, 0.3333, 0.4064], ["N", 0.8333, 0.6667, 0.4064], ["N", 0.8333, 0.1667, 0.4064], ["Ga", 0.0, 0.5, 0.3659], ["Ga", 0.1667, 0.8333, 0.3659], ["Ga", 0.0, 0.0, 0.3659], ["Ga", 0.1667, 0.3333, 0.3659], ["Ga", 0.3333, 0.6667, 0.3659], ["Ga", 0.3333, 0.1667, 0.3659], ["Ga", 0.5, 0.5, 0.3659], ["Ga", 0.6667, 0.8333, 0.3659], ["Ga", 0.5, 0.0, 0.3659], ["Ga", 0.6667, 0.3333, 0.3659], ["Ga", 0.8333, 0.6667, 0.3659], ["Ga", 0.8333, 0.1667, 0.3659], ["N", 0.1667, 0.6667, 0.3526], ["N", 0.3333, 1.0, 0.3526], ["N", 0.1667, 0.1667, 0.3526], ["N", 0.3333, 0.5, 0.3526], ["N", 0.5, 0.8333, 0.3526], ["N", 0.5, 0.3333, 0.3526], ["N", 0.6667, 0.6667, 0.3526], ["N", 0.8333, 1.0, 0.3526], ["N", 0.6667, 0.1667, 0.3526], ["N", 0.8333, 0.5, 0.3526], ["N", 0.0, 0.8333, 0.3526], ["N", 1.0, 0.3333, 0.3526], ["H", 0.3333, 1.0, 0.3315], ["H", 0.1667, 0.1667, 0.3315], ["H", 0.3333, 0.5, 0.3315], ["H", 0.5, 0.8333, 0.3315], ["H", 0.6667, 0.6667, 0.3315], ["H", 0.6667, 0.1667, 0.3315], ["H", 0.8333, 0.5, 0.3315], ["H", 0.0, 0.8333, 0.3315], ["H", 1.0, 0.3333, 0.3315], ["Ga", 0.9976, 0.4992, 0.0022], ["Ga", 0.1627, 0.8297, 0.9986], ["Ga", 0.998, 0.9981, 0.0006], ["Ga", 0.1645, 0.3305, 0.0019], ["Ga", 0.3305, 0.6664, 0.9999], ["Ga", 0.3308, 0.1644, 0.9999], ["Ga", 0.5002, 0.4971, 0.0004], ["Ga", 0.6614, 0.8279, 0.0008], ["Ga", 0.4992, 0.9977, 0.0], ["Ga", 0.661, 0.3271, 0.0002], ["Ga", 0.8287, 0.6641, 0.0021], ["Ga", 0.8303, 0.1653, 0.0009], ["N", 0.1637, 0.6661, 0.0138], ["N", 0.3296, 0.996, 0.0118], ["N", 0.1661, 0.1656, 0.0141], ["N", 0.3325, 0.4988, 0.0125], ["N", 0.498, 0.8319, 0.014], ["N", 0.4963, 0.3293, 0.0139], ["N", 0.6641, 0.664, 0.0143], ["N", 0.8292, 0.9975, 0.0126], ["N", 0.6644, 0.1637, 0.014], ["N", 0.8278, 0.4955, 0.0135], ["N", 0.9977, 0.8305, 0.0134], ["N", 0.998, 0.3318, 0.014], ["Ga", 0.167, 0.6675, 0.0539], ["Ga", 0.3328, 0.9994, 0.0531], ["Ga", 0.1671, 0.1665, 0.0541], ["Ga", 0.3337, 0.5004, 0.0535], ["Ga", 0.5, 0.8334, 0.0539], ["Ga", 0.4994, 0.3327, 0.0539], ["Ga", 0.6662, 0.6664, 0.0543], ["Ga", 0.8328, 0.9996, 0.0536], ["Ga", 0.6662, 0.1662, 0.054], ["Ga", 0.832, 0.499, 0.054], ["Ga", 0.0005, 0.8333, 0.0538], ["Ga", 0.9997, 0.3329, 0.0543], ["N", 0.0, 0.5, 0.067], ["N", 0.1667, 0.8333, 0.067], ["N", 0.0, 0.0, 0.067], ["N", 0.1667, 0.3333, 0.067], ["N", 0.3333, 0.6667, 0.067], ["N", 0.3333, 0.1667, 0.067], ["N", 0.5, 0.5, 0.067], ["N", 0.6667, 0.8333, 0.067], ["N", 0.5, 0.0, 0.067], ["N", 0.6667, 0.3333, 0.067], ["N", 0.8333, 0.6667, 0.067], ["N", 0.8333, 0.1667, 0.067], ["Ga", 0.0, 0.5, 0.1076], ["Ga", 0.1667, 0.8333, 0.1076], ["Ga", 0.0, 0.0, 0.1076], ["Ga", 0.1667, 0.3333, 0.1076], ["Ga", 0.3333, 0.6667, 0.1076], ["Ga", 0.3333, 0.1667, 0.1076], ["Ga", 0.5, 0.5, 0.1076], ["Ga", 0.6667, 0.8333, 0.1076], ["Ga", 0.5, 0.0, 0.1076], ["Ga", 0.6667, 0.3333, 0.1076], ["Ga", 0.8333, 0.6667, 0.1076], ["Ga", 0.8333, 0.1667, 0.1076], ["N", 0.1667, 0.6667, 0.1208], ["N", 0.3333, 1.0, 0.1208], ["N", 0.1667, 0.1667, 0.1208], ["N", 0.3333, 0.5, 0.1208], ["N", 0.5, 0.8333, 0.1208], ["N", 0.5, 0.3333, 0.1208], ["N", 0.6667, 0.6667, 0.1208], ["N", 0.8333, 1.0, 0.1208], ["N", 0.6667, 0.1667, 0.1208], ["N", 0.8333, 0.5, 0.1208], ["N", 0.0, 0.8333, 0.1208], ["N", 1.0, 0.3333, 0.1208], ["Ga", 0.1667, 0.6667, 0.1613], ["Ga", 0.3333, 1.0, 0.1613], ["Ga", 0.1667, 0.1667, 0.1613], ["Ga", 0.3333, 0.5, 0.1613], ["Ga", 0.5, 0.8333, 0.1613], ["Ga", 0.5, 0.3333, 0.1613], ["Ga", 0.6667, 0.6667, 0.1613], ["Ga", 0.8333, 1.0, 0.1613], ["Ga", 0.6667, 0.1667, 0.1613], ["Ga", 0.8333, 0.5, 0.1613], ["Ga", 0.0, 0.8333, 0.1613], ["Ga", 1.0, 0.3333, 0.1613], ["N", 0.0, 0.5, 0.1746], ["N", 0.1667, 0.8333, 0.1746], ["N", 0.0, 0.0, 0.1746], ["N", 0.1667, 0.3333, 0.1746], ["N", 0.3333, 0.6667, 0.1746], ["N", 0.3333, 0.1667, 0.1746], ["N", 0.5, 0.5, 0.1746], ["N", 0.6667, 0.8333, 0.1746], ["N", 0.5, 0.0, 0.1746], ["N", 0.6667, 0.3333, 0.1746], ["N", 0.8333, 0.6667, 0.1746], ["N", 0.8333, 0.1667, 0.1746], ["Ga", 0.0, 0.5, 0.2151], ["Ga", 0.1667, 0.8333, 0.2151], ["Ga", 0.0, 0.0, 0.2151], ["Ga", 0.1667, 0.3333, 0.2151], ["Ga", 0.3333, 0.6667, 0.2151], ["Ga", 0.3333, 0.1667, 0.2151], ["Ga", 0.5, 0.5, 0.2151], ["Ga", 0.6667, 0.8333, 0.2151], ["Ga", 0.5, 0.0, 0.2151], ["Ga", 0.6667, 0.3333, 0.2151], ["Ga", 0.8333, 0.6667, 0.2151], ["Ga", 0.8333, 0.1667, 0.2151], ["N", 0.1667, 0.6667, 0.2284], ["N", 0.3333, 1.0, 0.2284], ["N", 0.1667, 0.1667, 0.2284], ["N", 0.3333, 0.5, 0.2284], ["N", 0.5, 0.8333, 0.2284], ["N", 0.5, 0.3333, 0.2284], ["N", 0.6667, 0.6667, 0.2284], ["N", 0.8333, 1.0, 0.2284], ["N", 0.6667, 0.1667, 0.2284], ["N", 0.8333, 0.5, 0.2284], ["N", 0.0, 0.8333, 0.2284], ["N", 1.0, 0.3333, 0.2284], ["H", 0.3333, 1.0, 0.2495], ["H", 0.1667, 0.1667, 0.2495], ["H", 0.3333, 0.5, 0.2495], ["H", 0.5, 0.8333, 0.2495], ["H", 0.6667, 0.6667, 0.2495], ["H", 0.6667, 0.1667, 0.2495], ["H", 0.8333, 0.5, 0.2495], ["H", 0.0, 0.8333, 0.2495], ["H", 1.0, 0.3333, 0.2495], ["O", 0.0914, 0.8753, 0.8265], ["Nb", 0.005, 0.3549, 0.9432], ["O", 0.1524, 0.3438, 0.8674], ["O", 0.0322, 0.0486, 0.6184], ["Nb", 0.657, 0.6635, 0.9351], ["O", 0.1306, 0.8047, 0.9597], ["O", 0.6342, 0.7862, 0.963], ["Hf", 0.7557, 0.4289, 0.8865], ["O", 0.6519, 0.7849, 0.6181], ["O", 0.1816, 0.023, 0.6626], ["O", 0.8531, 0.3097, 0.9126], ["O", 0.7677, 0.7889, 0.8168], ["Hf", 0.429, 0.813, 0.6958], ["O", 0.3741, 0.8325, 0.907], ["Nb", 0.9189, 0.9765, 0.898], ["N", 0.4146, 0.0656, 0.8081], ["O", 0.2267, 0.1704, 0.7903], ["Nb", 0.4531, 0.3529, 0.8452], ["O", 0.3326, 0.1052, 0.7451], ["O", 0.7766, 0.5817, 0.8628], ["O", 0.6601, 0.5069, 0.9166], ["O", 0.6309, 0.2912, 0.9627], ["Nb", 0.6819, 0.3042, 0.7625], ["Nb", 0.9776, 0.2904, 0.8804], ["O", 0.9014, 0.8931, 0.8622], ["N", 0.2963, 0.1766, 0.8489], ["O", 0.017, 0.2794, 0.8094], ["Hf", 0.3175, 0.4814, 0.8949], ["O", 0.4322, 0.6481, 0.7156], ["O", 0.6662, 0.0243, 0.818], ["O", 0.2757, 0.4009, 0.7669], ["Hf", 0.6696, 0.1541, 0.9349], ["O", 0.5313, 0.0375, 0.8637], ["O", 0.8977, 0.3791, 0.8594], ["O", 0.5907, 0.2516, 0.9098], ["N", 0.0003, 0.4379, 0.6668], ["Nb", 0.3205, 0.9815, 0.6435], ["O", 0.6022, 0.31, 0.852], ["O", 0.4717, 0.1676, 0.6682], ["O", 0.3466, 0.6603, 0.6182], ["O", 0.5663, 0.8224, 0.6681], ["Hf", 0.5018, 0.3301, 0.9375], ["O", 0.9377, 0.5926, 0.9082], ["O", 0.295, 0.8143, 0.8441], ["O", 0.1716, 0.3847, 0.7057], ["O", 0.5846, 0.1038, 0.7643], ["O", 0.3178, 0.5922, 0.6678], ["Nb", 0.3732, 0.2931, 0.7582], ["Hf", 0.1564, 0.1548, 0.9389], ["O", 0.1825, 0.8606, 0.6189], ["Nb", 0.3846, 0.9824, 0.7597], ["N", 0.9938, 0.5025, 0.9618], ["Hf", 0.1689, 0.7319, 0.8128], ["Nb", 0.58, 0.1283, 0.8294], ["O", 0.2233, 0.8526, 0.7802], ["O", 0.8252, 0.6556, 0.9624], ["O", 0.3343, 0.692, 0.9632], ["O", 0.3261, 0.3269, 0.9198], ["Nb", 0.6295, 0.2038, 0.6906], ["O", 0.5338, 0.4931, 0.963], ["Nb", 0.2098, 0.4046, 0.802], ["Hf", 0.1637, 0.5129, 0.6384], ["N", 0.5379, 0.5497, 0.67], ["Nb", 0.9871, 0.2943, 0.6922], ["O", 0.5229, 0.9985, 0.9619], ["Hf", 0.9341, 0.4116, 0.8087], ["Hf", 0.5119, 0.3663, 0.6473], ["O", 0.3782, 0.4379, 0.8207], ["Nb", 0.2439, 0.061, 0.8175], ["Nb", 0.8283, 0.3617, 0.6421], ["O", 0.8368, 0.2006, 0.9621], ["O", 0.3115, 0.8549, 0.6702], ["O", 0.3141, 0.3148, 0.665], ["O", 0.8249, 0.2336, 0.6166], ["N", 0.1695, 0.5505, 0.8042], ["O", 0.96, 0.6073, 0.8192], ["O", 0.7693, 0.2015, 0.6679], ["O", 0.4929, 0.4943, 0.6184], ["O", 0.7249, 0.2842, 0.8085], ["Nb", 0.4255, 0.8283, 0.8709], ["O", 0.1342, 0.3155, 0.9626], ["O", 0.4637, 0.4531, 0.8753], ["O", 0.1232, 0.4435, 0.912], ["O", 0.993, 0.1728, 0.9162], ["O", 0.8654, 0.2528, 0.7196], ["O", 0.4691, 0.0114, 0.6198], ["O", 0.5578, 0.0224, 0.7023], ["O", 0.5987, 0.8306, 0.8627], ["Nb", 0.1463, 0.1548, 0.648], ["N", 0.8062, 0.8158, 0.9177], ["O", 0.0206, 0.0181, 0.964], ["O", 0.3665, 0.8528, 0.735], ["O", 0.648, 0.3073, 0.7245], ["O", 0.4141, 0.3746, 0.7233], ["O", 0.3436, 0.1856, 0.6216], ["O", 0.4898, 0.6454, 0.9187], ["O", 0.0116, 0.1544, 0.6717], ["O", 0.3296, 0.1798, 0.9612], ["O", 0.0944, 0.0108, 0.9078], ["Hf", 0.4865, 0.8227, 0.9392], ["O", 0.1585, 0.3481, 0.6209], ["Nb", 0.3773, 0.4845, 0.6962], ["Nb", 0.9764, 0.652, 0.9442], ["Nb", 0.5131, 0.6725, 0.644], ["O", 0.8688, 0.1014, 0.8683], ["O", 0.0001, 0.5165, 0.6176], ["O", 0.3384, 0.6304, 0.8705], ["O", 0.8755, 0.4251, 0.7701], ["Hf", 0.7533, 0.9338, 0.8387], ["N", 0.5463, 0.3562, 0.7748], ["Hf", 0.8841, 0.733, 0.8369], ["O", 0.6752, 0.3753, 0.6183], ["O", 0.7021, 0.3916, 0.6679], ["O", 0.6577, 0.9885, 0.9188]]}, "structure_after_r2scan": {"lattice_angstrom": [[9.567, 5.524, 0.0], [-9.567, 5.524, 0.0], [0.0, 0.0, 48.291]], "sites_fractional": [["Ga", 0.0035, 0.5028, 0.5794], ["Ga", 0.1726, 0.8381, 0.5815], ["Ga", 0.0056, 0.0076, 0.5817], ["Ga", 0.1693, 0.3351, 0.5814], ["Ga", 0.3418, 0.671, 0.5801], ["Ga", 0.3364, 0.1694, 0.5829], ["Ga", 0.5004, 0.4977, 0.5813], ["Ga", 0.6684, 0.8323, 0.582], ["Ga", 0.5004, 0.0041, 0.5817], ["Ga", 0.6667, 0.3346, 0.5811], ["Ga", 0.834, 0.6677, 0.5744], ["Ga", 0.8345, 0.173, 0.58], ["N", 0.1724, 0.6713, 0.5678], ["N", 0.3348, 0.0045, 0.5674], ["N", 0.1724, 0.1716, 0.5677], ["N", 0.3364, 0.5011, 0.5673], ["N", 0.5061, 0.8395, 0.5681], ["N", 0.5011, 0.3332, 0.5676], ["N", 0.6666, 0.6654, 0.5668], ["N", 0.8346, 0.0025, 0.5692], ["N", 0.6656, 0.1687, 0.5672], ["N", 0.8358, 0.5013, 0.567], ["N", 0.0023, 0.8367, 0.5685], ["N", 0.0048, 0.3366, 0.5668], ["Ga", 0.1681, 0.6678, 0.5275], ["Ga", 0.3342, 0.0017, 0.5276], ["Ga", 0.1688, 0.1683, 0.5277], ["Ga", 0.3333, 0.4995, 0.5274], ["Ga", 0.5009, 0.8349, 0.5277], ["Ga", 0.4994, 0.3326, 0.5277], ["Ga", 0.6646, 0.6661, 0.5265], ["Ga", 0.8333, 0.0003, 0.5281], ["Ga", 0.6657, 0.1664, 0.5273], ["Ga", 0.8332, 0.4983, 0.5264], ["Ga", 0.0024, 0.8357, 0.5271], ["Ga", 0.0013, 0.3335, 0.527], ["N", 0.0, 0.5, 0.514], ["N", 0.1667, 0.8333, 0.514], ["N", 0.0, 0.0, 0.514], ["N", 0.1667, 0.3333, 0.514], ["N", 0.3333, 0.6667, 0.514], ["N", 0.3333, 0.1667, 0.514], ["N", 0.5, 0.5, 0.514], ["N", 0.6667, 0.8333, 0.514], ["N", 0.5, 0.0, 0.514], ["N", 0.6667, 0.3333, 0.514], ["N", 0.8333, 0.6667, 0.514], ["N", 0.8333, 0.1667, 0.514], ["Ga", 0.0, 0.5, 0.4734], ["Ga", 0.1667, 0.8333, 0.4734], ["Ga", 0.0, 0.0, 0.4734], ["Ga", 0.1667, 0.3333, 0.4734], ["Ga", 0.3333, 0.6667, 0.4734], ["Ga", 0.3333, 0.1667, 0.4734], ["Ga", 0.5, 0.5, 0.4734], ["Ga", 0.6667, 0.8333, 0.4734], ["Ga", 0.5, 0.0, 0.4734], ["Ga", 0.6667, 0.3333, 0.4734], ["Ga", 0.8333, 0.6667, 0.4734], ["Ga", 0.8333, 0.1667, 0.4734], ["N", 0.1667, 0.6667, 0.4602], ["N", 0.3333, 1.0, 0.4602], ["N", 0.1667, 0.1667, 0.4602], ["N", 0.3333, 0.5, 0.4602], ["N", 0.5, 0.8333, 0.4602], ["N", 0.5, 0.3333, 0.4602], ["N", 0.6667, 0.6667, 0.4602], ["N", 0.8333, 1.0, 0.4602], ["N", 0.6667, 0.1667, 0.4602], ["N", 0.8333, 0.5, 0.4602], ["N", 0.0, 0.8333, 0.4602], ["N", 1.0, 0.3333, 0.4602], ["Ga", 0.1667, 0.6667, 0.4197], ["Ga", 0.3333, 1.0, 0.4197], ["Ga", 0.1667, 0.1667, 0.4197], ["Ga", 0.3333, 0.5, 0.4197], ["Ga", 0.5, 0.8333, 0.4197], ["Ga", 0.5, 0.3333, 0.4197], ["Ga", 0.6667, 0.6667, 0.4197], ["Ga", 0.8333, 1.0, 0.4197], ["Ga", 0.6667, 0.1667, 0.4197], ["Ga", 0.8333, 0.5, 0.4197], ["Ga", 0.0, 0.8333, 0.4197], ["Ga", 1.0, 0.3333, 0.4197], ["N", 0.0, 0.5, 0.4064], ["N", 0.1667, 0.8333, 0.4064], ["N", 0.0, 0.0, 0.4064], ["N", 0.1667, 0.3333, 0.4064], ["N", 0.3333, 0.6667, 0.4064], ["N", 0.3333, 0.1667, 0.4064], ["N", 0.5, 0.5, 0.4064], ["N", 0.6667, 0.8333, 0.4064], ["N", 0.5, 0.0, 0.4064], ["N", 0.6667, 0.3333, 0.4064], ["N", 0.8333, 0.6667, 0.4064], ["N", 0.8333, 0.1667, 0.4064], ["Ga", 0.0, 0.5, 0.3659], ["Ga", 0.1667, 0.8333, 0.3659], ["Ga", 0.0, 0.0, 0.3659], ["Ga", 0.1667, 0.3333, 0.3659], ["Ga", 0.3333, 0.6667, 0.3659], ["Ga", 0.3333, 0.1667, 0.3659], ["Ga", 0.5, 0.5, 0.3659], ["Ga", 0.6667, 0.8333, 0.3659], ["Ga", 0.5, 0.0, 0.3659], ["Ga", 0.6667, 0.3333, 0.3659], ["Ga", 0.8333, 0.6667, 0.3659], ["Ga", 0.8333, 0.1667, 0.3659], ["N", 0.1667, 0.6667, 0.3526], ["N", 0.3333, 1.0, 0.3526], ["N", 0.1667, 0.1667, 0.3526], ["N", 0.3333, 0.5, 0.3526], ["N", 0.5, 0.8333, 0.3526], ["N", 0.5, 0.3333, 0.3526], ["N", 0.6667, 0.6667, 0.3526], ["N", 0.8333, 1.0, 0.3526], ["N", 0.6667, 0.1667, 0.3526], ["N", 0.8333, 0.5, 0.3526], ["N", 0.0, 0.8333, 0.3526], ["N", 1.0, 0.3333, 0.3526], ["H", 0.3333, 1.0, 0.3315], ["H", 0.1667, 0.1667, 0.3315], ["H", 0.3333, 0.5, 0.3315], ["H", 0.5, 0.8333, 0.3315], ["H", 0.6667, 0.6667, 0.3315], ["H", 0.6667, 0.1667, 0.3315], ["H", 0.8333, 0.5, 0.3315], ["H", 0.0, 0.8333, 0.3315], ["H", 1.0, 0.3333, 0.3315], ["Ga", 0.9976, 0.4992, 0.0018], ["Ga", 0.1627, 0.8294, 0.9986], ["Ga", 0.9985, 0.9979, 0.0006], ["Ga", 0.1641, 0.33, 0.0016], ["Ga", 0.3299, 0.6655, 0.0001], ["Ga", 0.3313, 0.1649, 0.9998], ["Ga", 0.5007, 0.4978, 0.0002], ["Ga", 0.6617, 0.8284, 0.0003], ["Ga", 0.4989, 0.9976, 0.0002], ["Ga", 0.6605, 0.327, 0.0001], ["Ga", 0.8292, 0.6646, 0.0016], ["Ga", 0.8302, 0.1652, 0.0007], ["N", 0.1635, 0.6659, 0.0138], ["N", 0.3296, 0.9961, 0.0119], ["N", 0.1664, 0.1657, 0.0141], ["N", 0.3325, 0.4978, 0.0125], ["N", 0.4983, 0.8317, 0.0139], ["N", 0.4967, 0.33, 0.0139], ["N", 0.6648, 0.6649, 0.0141], ["N", 0.8296, 0.9976, 0.0126], ["N", 0.6647, 0.1638, 0.0139], ["N", 0.8278, 0.4959, 0.0133], ["N", 0.998, 0.8304, 0.0134], ["N", 0.9978, 0.3318, 0.0139], ["Ga", 0.1667, 0.6674, 0.0539], ["Ga", 0.3326, 0.9993, 0.0531], ["Ga", 0.1672, 0.1667, 0.054], ["Ga", 0.3337, 0.5001, 0.0534], ["Ga", 0.5, 0.8334, 0.0538], ["Ga", 0.4995, 0.3329, 0.0538], ["Ga", 0.6664, 0.6666, 0.0541], ["Ga", 0.8326, 0.9996, 0.0534], ["Ga", 0.6663, 0.1663, 0.0539], ["Ga", 0.8321, 0.4991, 0.0538], ["Ga", 0.0004, 0.8331, 0.0537], ["Ga", 0.9997, 0.3331, 0.0542], ["N", 0.0, 0.5, 0.067], ["N", 0.1667, 0.8333, 0.067], ["N", 0.0, 0.0, 0.067], ["N", 0.1667, 0.3333, 0.067], ["N", 0.3333, 0.6667, 0.067], ["N", 0.3333, 0.1667, 0.067], ["N", 0.5, 0.5, 0.067], ["N", 0.6667, 0.8333, 0.067], ["N", 0.5, 0.0, 0.067], ["N", 0.6667, 0.3333, 0.067], ["N", 0.8333, 0.6667, 0.067], ["N", 0.8333, 0.1667, 0.067], ["Ga", 0.0, 0.5, 0.1076], ["Ga", 0.1667, 0.8333, 0.1076], ["Ga", 0.0, 0.0, 0.1076], ["Ga", 0.1667, 0.3333, 0.1076], ["Ga", 0.3333, 0.6667, 0.1076], ["Ga", 0.3333, 0.1667, 0.1076], ["Ga", 0.5, 0.5, 0.1076], ["Ga", 0.6667, 0.8333, 0.1076], ["Ga", 0.5, 0.0, 0.1076], ["Ga", 0.6667, 0.3333, 0.1076], ["Ga", 0.8333, 0.6667, 0.1076], ["Ga", 0.8333, 0.1667, 0.1076], ["N", 0.1667, 0.6667, 0.1208], ["N", 0.3333, 1.0, 0.1208], ["N", 0.1667, 0.1667, 0.1208], ["N", 0.3333, 0.5, 0.1208], ["N", 0.5, 0.8333, 0.1208], ["N", 0.5, 0.3333, 0.1208], ["N", 0.6667, 0.6667, 0.1208], ["N", 0.8333, 1.0, 0.1208], ["N", 0.6667, 0.1667, 0.1208], ["N", 0.8333, 0.5, 0.1208], ["N", 0.0, 0.8333, 0.1208], ["N", 1.0, 0.3333, 0.1208], ["Ga", 0.1667, 0.6667, 0.1613], ["Ga", 0.3333, 1.0, 0.1613], ["Ga", 0.1667, 0.1667, 0.1613], ["Ga", 0.3333, 0.5, 0.1613], ["Ga", 0.5, 0.8333, 0.1613], ["Ga", 0.5, 0.3333, 0.1613], ["Ga", 0.6667, 0.6667, 0.1613], ["Ga", 0.8333, 1.0, 0.1613], ["Ga", 0.6667, 0.1667, 0.1613], ["Ga", 0.8333, 0.5, 0.1613], ["Ga", 0.0, 0.8333, 0.1613], ["Ga", 1.0, 0.3333, 0.1613], ["N", 0.0, 0.5, 0.1746], ["N", 0.1667, 0.8333, 0.1746], ["N", 0.0, 0.0, 0.1746], ["N", 0.1667, 0.3333, 0.1746], ["N", 0.3333, 0.6667, 0.1746], ["N", 0.3333, 0.1667, 0.1746], ["N", 0.5, 0.5, 0.1746], ["N", 0.6667, 0.8333, 0.1746], ["N", 0.5, 0.0, 0.1746], ["N", 0.6667, 0.3333, 0.1746], ["N", 0.8333, 0.6667, 0.1746], ["N", 0.8333, 0.1667, 0.1746], ["Ga", 0.0, 0.5, 0.2151], ["Ga", 0.1667, 0.8333, 0.2151], ["Ga", 0.0, 0.0, 0.2151], ["Ga", 0.1667, 0.3333, 0.2151], ["Ga", 0.3333, 0.6667, 0.2151], ["Ga", 0.3333, 0.1667, 0.2151], ["Ga", 0.5, 0.5, 0.2151], ["Ga", 0.6667, 0.8333, 0.2151], ["Ga", 0.5, 0.0, 0.2151], ["Ga", 0.6667, 0.3333, 0.2151], ["Ga", 0.8333, 0.6667, 0.2151], ["Ga", 0.8333, 0.1667, 0.2151], ["N", 0.1667, 0.6667, 0.2284], ["N", 0.3333, 1.0, 0.2284], ["N", 0.1667, 0.1667, 0.2284], ["N", 0.3333, 0.5, 0.2284], ["N", 0.5, 0.8333, 0.2284], ["N", 0.5, 0.3333, 0.2284], ["N", 0.6667, 0.6667, 0.2284], ["N", 0.8333, 1.0, 0.2284], ["N", 0.6667, 0.1667, 0.2284], ["N", 0.8333, 0.5, 0.2284], ["N", 0.0, 0.8333, 0.2284], ["N", 1.0, 0.3333, 0.2284], ["H", 0.3333, 1.0, 0.2495], ["H", 0.1667, 0.1667, 0.2495], ["H", 0.3333, 0.5, 0.2495], ["H", 0.5, 0.8333, 0.2495], ["H", 0.6667, 0.6667, 0.2495], ["H", 0.6667, 0.1667, 0.2495], ["H", 0.8333, 0.5, 0.2495], ["H", 0.0, 0.8333, 0.2495], ["H", 1.0, 0.3333, 0.2495], ["O", 0.0891, 0.8604, 0.8244], ["Nb", 0.0026, 0.3513, 0.9429], ["O", 0.1528, 0.3448, 0.8663], ["O", 0.0404, 0.0422, 0.6181], ["Nb", 0.6631, 0.6691, 0.9346], ["O", 0.1331, 0.8018, 0.9599], ["O", 0.6376, 0.7913, 0.9625], ["Hf", 0.7568, 0.4271, 0.8862], ["O", 0.6548, 0.7751, 0.6177], ["O", 0.1896, 0.014, 0.6631], ["O", 0.8525, 0.3, 0.913], ["O", 0.7628, 0.7805, 0.8162], ["Hf", 0.4352, 0.8021, 0.6945], ["O", 0.3577, 0.806, 0.9075], ["Nb", 0.933, 0.9747, 0.8957], ["N", 0.4102, 0.0647, 0.8103], ["O", 0.2171, 0.1608, 0.7936], ["Nb", 0.4465, 0.3407, 0.8469], ["O", 0.3071, 0.0838, 0.7481], ["O", 0.7775, 0.5771, 0.8621], ["O", 0.664, 0.5111, 0.9168], ["O", 0.6294, 0.2912, 0.9628], ["Nb", 0.669, 0.2882, 0.7633], ["Nb", 0.9785, 0.2848, 0.8802], ["O", 0.9123, 0.8897, 0.86], ["N", 0.2859, 0.1675, 0.8519], ["O", 0.0028, 0.2619, 0.8097], ["Hf", 0.3201, 0.4828, 0.895], ["O", 0.4317, 0.6367, 0.7155], ["O", 0.6629, 0.0203, 0.8195], ["O", 0.263, 0.3835, 0.7687], ["Hf", 0.6657, 0.1521, 0.935], ["O", 0.5206, 0.0264, 0.865], ["O", 0.8923, 0.371, 0.8607], ["O", 0.5916, 0.254, 0.9101], ["N", 0.0089, 0.4285, 0.666], ["Nb", 0.3358, 0.9805, 0.6439], ["O", 0.602, 0.3027, 0.8531], ["O", 0.4829, 0.1579, 0.6674], ["O", 0.3538, 0.6563, 0.6179], ["O", 0.5773, 0.8096, 0.6684], ["Hf", 0.503, 0.3344, 0.9374], ["O", 0.9406, 0.5896, 0.908], ["O", 0.29, 0.8011, 0.8459], ["O", 0.1666, 0.373, 0.7052], ["O", 0.5732, 0.0847, 0.7641], ["O", 0.3264, 0.5801, 0.667], ["Nb", 0.3598, 0.2762, 0.7595], ["Hf", 0.1573, 0.1508, 0.9388], ["O", 0.1951, 0.8644, 0.6186], ["Nb", 0.3776, 0.9671, 0.7578], ["N", 0.9907, 0.4983, 0.9616], ["Hf", 0.1678, 0.7157, 0.8142], ["Nb", 0.5746, 0.123, 0.8311], ["O", 0.2482, 0.8256, 0.7811], ["O", 0.8287, 0.6586, 0.962], ["O", 0.3305, 0.6826, 0.9634], ["O", 0.3245, 0.3266, 0.9207], ["Nb", 0.6516, 0.197, 0.692], ["O", 0.5359, 0.4964, 0.9629], ["Nb", 0.1998, 0.384, 0.8043], ["Hf", 0.1719, 0.5093, 0.6376], ["N", 0.5433, 0.5374, 0.6713], ["Nb", 0.9858, 0.2834, 0.6906], ["O", 0.5192, 0.9955, 0.9623], ["Hf", 0.9251, 0.3976, 0.8071], ["Hf", 0.5183, 0.355, 0.6483], ["O", 0.3769, 0.4226, 0.8216], ["Nb", 0.2385, 0.0532, 0.8204], ["Nb", 0.8342, 0.3543, 0.6415], ["O", 0.8348, 0.1949, 0.962], ["O", 0.3219, 0.8408, 0.6676], ["O", 0.3181, 0.3059, 0.6653], ["O", 0.8338, 0.234, 0.6149], ["N", 0.1635, 0.5317, 0.8057], ["O", 0.9546, 0.5934, 0.8178], ["O", 0.7778, 0.1897, 0.6649], ["O", 0.499, 0.4865, 0.619], ["O", 0.7158, 0.2757, 0.8083], ["Nb", 0.4264, 0.821, 0.8719], ["O", 0.1304, 0.3109, 0.9626], ["O", 0.4628, 0.4441, 0.877], ["O", 0.1215, 0.438, 0.9116], ["O", 0.9962, 0.1658, 0.9149], ["O", 0.8403, 0.2461, 0.7145], ["O", 0.481, 0.0107, 0.6192], ["O", 0.5683, 0.0114, 0.7007], ["O", 0.6042, 0.8305, 0.8634], ["Nb", 0.1542, 0.1441, 0.6482], ["N", 0.8072, 0.8191, 0.9157], ["O", 0.023, 0.0148, 0.964], ["O", 0.3541, 0.851, 0.7298], ["O", 0.6342, 0.2879, 0.7255], ["O", 0.4006, 0.3551, 0.7243], ["O", 0.3478, 0.1799, 0.6217], ["O", 0.4925, 0.6461, 0.9185], ["O", 0.0174, 0.1478, 0.6709], ["O", 0.3316, 0.1804, 0.9614], ["O", 0.1037, 0.0057, 0.9081], ["Hf", 0.4807, 0.8183, 0.9395], ["O", 0.165, 0.3457, 0.6201], ["Nb", 0.3781, 0.4717, 0.6966], ["Nb", 0.9784, 0.651, 0.9439], ["Nb", 0.5197, 0.6601, 0.6441], ["O", 0.8757, 0.0952, 0.8676], ["O", 0.0077, 0.5152, 0.6175], ["O", 0.35, 0.6234, 0.8681], ["O", 0.8659, 0.4048, 0.7686], ["Hf", 0.7535, 0.9286, 0.8383], ["N", 0.5371, 0.3446, 0.7747], ["Hf", 0.8813, 0.7237, 0.8349], ["O", 0.6794, 0.3692, 0.6186], ["O", 0.7123, 0.3809, 0.6688], ["O", 0.6368, 0.9842, 0.9173]]}, "definitions": "The barrier for holes is the channel's valence edge less the insulator's, and that for electrons is the insulator's conduction edge less the channel's. By our own rule, the glass's valence edge passes over one filled level for every 20 anions, which in oxides usually puts it 0.2 to 0.7 eV under the highest, and with nitrogen can put it further. Its conduction edge passes over up to as many empty levels that are spread over fewer than ten atoms.", "run_times": ["r²SCAN and HSE06 on the channel's crystal (4 atoms): 11 s on 16 vCPUs (Intel Xeon).", "melt, quench and vibrations of the glass with PET-MAD, 6 runs (102 atoms): 1,365 to 2,168 s each on 4 vCPUs (AMD EPYC, Intel Xeon).", "r²SCAN relaxation of the glass in the DFT code, 6 runs (102 atoms): 364 to 1,121 s each on 16 vCPUs (AMD EPYC, Intel Xeon).", "levels of the glass in the DFT code, once with HSE06 and twice with dielectric-dependent PBE0, 6 runs (102 atoms): 673 to 873 s each on 16 vCPUs (Intel Xeon).", "melt and quench of the insulator on the channel with PET-MAD, 10 runs (282 atoms): 550 to 1,756 s each on 16 vCPUs (AMD EPYC, Intel Xeon).", "r²SCAN relaxation of the stack in the DFT code, 10 runs (372 atoms): 500 to 2,485 s each on 16 vCPUs (AMD EPYC, Intel Xeon)."]}